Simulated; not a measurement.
{"formula": "Ni2AgIn2", "space_group": "P4/mbm", "property": "Bader charges", "method": {"name": "r²SCAN, with Bader's analysis of the density", "program": "our DFT code", "known_error": "In our tests on over 100 crystals, our DFT code's and VASP's mean charges of an element differed by 0.01 e in the median, and by about 0.3 e at most, in perchlorates, where our DFT code's match a calculation with all the electrons."}, "notes": ["A Bader charge is not an oxidation state: in a salt it's usually smaller, and in an alloy it also counts how the atoms share the space.", "Our own script averages the atoms' charges, and gives any maximum of the density on a bond between two like atoms of a non-metal or metalloid to those atoms.", "Electrons between the atoms, as in an electride, count as an atom's unless the density has a maximum there."], "structure": {"cell": {"a": 7.17, "c": 3.105}, "sites": [["Ni", "4g", 0.1281, 0.6281, 0], ["Ag", "2a", 0, 0, 0], ["In", "4h", 0.3322, 0.8322, 0.5]], "relaxed_in": "r²SCAN", "starting_structure": "a calculated one from the Alexandria database"}, "values": {"mean_charges_e": {"Ni": -0.36, "Ag": -0.13, "In": 0.43}, "mean_basin_volumes_Å3": {"Ni": 13.7, "Ag": 18.6, "In": 16.9}}, "ground_state": {"method": "r²SCAN", "program": "our DFT code", "energy_above_hull_meV_per_atom": 105, "magnetic_order": "none"}, "run_times": {"this_property": ["Our DFT code, r²SCAN single point with Bader charges (10 atoms, 550 k-points): 75 s on 4 vCPUs (Intel Xeon)."]}}